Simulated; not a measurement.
{"formula": "BaNb2O6", "space_group": "Pmma", "property": "phonon spectrum", "method": {"name": "harmonic phonons by finite displacements in r²SCAN", "program": "Our DFT code for the forces and phonopy 4.13 for the interpolation, with our own scripts for the force constants and sums", "known_error": "In our tests of r²SCAN, 11 of 136 crystals with a measured structure had an imaginary mode, and in 7 crystals whose lowest mode was at 20i to 73i cm⁻¹, VASP's lay within 9 cm⁻¹ of it."}, "notes": ["The force constants are from frozen waves at 12 distinct wavevectors, on a superlattice that is at least 12 Å across.", "The LO–TO splitting is from Born charges and ε∞ found by perturbation theory in our DFT code with r²SCAN.", "The optical frequencies at Γ are without the shift of the longitudinal modes.", "The zone's boundary is listed only where a wave doubles the cell.", "The dispersion's lines are in the reciprocal axes of the conventional cell, and run from Γ up to the wave that doubles the primitive cell. A point with * is interpolated, which is least sure for the lowest branches, and can make a real mode imaginary. At ζ = 0 the longitudinal modes have their shift for that direction.", "A negative frequency is an imaginary one.", "Wavevectors q are in the reciprocal axes of the conventional cell.", "The remaining notes are on the crystal's structure and ground state.", "A real form can lie above another if it is made at high pressure or temperature. DFT can also misrank two forms, as r²SCAN puts rutile above anatase, and hcp Co above bcc.", "The gap in r²SCAN is typically 20 to 30% too narrow, by our tests."], "caution": "Some of these results are doubtful; see the notes after them.", "structure": {"cell": {"a": 10.503, "b": 3.924, "c": 6.163}, "sites": [["Ba", "2e", 0.25, 0, 0.1831], ["Nb", "4j", 0.0774, 0.5, 0.7147], ["O", "2b", 0, 0.5, 0], ["O", "2f", 0.25, 0.5, 0.8437], ["O", "4i", 0.0845, 0, 0.7205], ["O", "4j", 0.1077, 0.5, 0.3969]], "relaxed_in": "r²SCAN", "starting_structure": "a calculated one from the Materials Project"}, "values": {"has_imaginary_modes": true, "most_imaginary_frequency_cm-1": -208, "most_imaginary_at": "Γ", "highest_frequency_cm-1": 927, "optical_frequencies_at_gamma_cm-1": [-208, -162, -140, -131, -85, -14, 43, 47, 58, 61, 73, 89, 108, 114, 139, 160, 162, 196, 207, 213, 222, 229, 246, 265, 270, 272, 276, 292, 300, 308, 327, 332, 354, 384, 400, 432, 447, 448, 456, 478, 480, 483, 491, 514, 566, 574, 577, 618, 764, 841, 841], "highest_longitudinal_frequency_at_gamma_cm-1": 897, "frequencies_at_zone_boundary_cm-1": {"q = (1/2, 0, 0)": [-189, -189, -133, -133, -33, -33, 33, 33, 51, 51, 58, 58, 90, 90, 95, 95, 137, 137, 156, 156, 203, 203, 222, 222, 258, 258, 275, 275, 275, 275, 307, 307, 311, 311, 331, 331, 413, 413, 454, 454, 456, 456, 474, 474, 507, 507, 532, 532, 602, 602, 764, 764, 842, 842], "q = (0, 0, 1/2)": [-168, -154, -151, -125, -97, 34, 39, 56, 59, 61, 70, 72, 96, 108, 113, 129, 129, 130, 149, 150, 187, 192, 197, 213, 220, 231, 245, 256, 291, 298, 304, 314, 317, 325, 329, 350, 409, 417, 461, 462, 462, 473, 496, 497, 501, 530, 548, 564, 577, 634, 726, 749, 872, 880], "q = (1/2, 0, 1/2)": [-165, -165, -134, -134, -39, -39, 56, 56, 62, 62, 72, 72, 74, 74, 103, 103, 129, 129, 173, 173, 173, 173, 193, 193, 235, 235, 281, 281, 295, 295, 306, 306, 318, 318, 323, 323, 420, 420, 468, 468, 479, 479, 493, 493, 499, 499, 548, 548, 612, 612, 737, 737, 876, 876], "q = (0, 1/2, 1/2)": [-104, -87, -21, 32, 40, 50, 67, 98, 108, 112, 117, 148, 154, 159, 168, 176, 180, 224, 225, 250, 253, 262, 270, 279, 280, 296, 315, 343, 354, 365, 383, 384, 397, 414, 418, 427, 434, 439, 446, 449, 449, 471, 500, 521, 524, 528, 563, 564, 573, 584, 855, 864, 922, 927], "q = (1/2, 1/2, 1/2)": [-99, -99, 34, 34, 61, 61, 63, 63, 104, 104, 132, 132, 142, 142, 195, 195, 204, 204, 239, 239, 252, 252, 273, 273, 287, 287, 327, 327, 364, 364, 384, 384, 413, 413, 422, 422, 437, 437, 447, 447, 454, 454, 509, 509, 527, 527, 569, 569, 575, 575, 859, 859, 925, 925], "q = (0, 1/2, 0)": [-74, -61, 30, 36, 37, 51, 52, 93, 96, 105, 109, 121, 131, 160, 160, 165, 178, 197, 204, 204, 233, 269, 293, 298, 320, 325, 340, 347, 354, 361, 363, 378, 385, 401, 415, 419, 424, 426, 430, 445, 449, 460, 470, 483, 520, 541, 560, 572, 574, 581, 877, 887, 899, 904], "q = (1/2, 1/2, 0)": [-69, -69, 33, 33, 50, 50, 74, 74, 107, 107, 111, 111, 132, 132, 180, 180, 188, 188, 213, 213, 235, 235, 303, 303, 312, 312, 352, 352, 358, 358, 371, 371, 395, 395, 424, 424, 426, 426, 442, 442, 457, 457, 461, 461, 531, 531, 569, 569, 576, 576, 882, 882, 902, 902]}, "dispersion_cm-1": {"(ζ, 0, 0)": {"ζ = 0": [-208, -162, -140, -131, -48, -14, 0, 0, 0, 47, 58, 59, 73, 89, 108, 114, 139, 140, 160, 162, 207, 210, 213, 222, 229, 265, 270, 272, 276, 292, 293, 300, 308, 327, 332, 354, 384, 432, 435, 447, 456, 478, 480, 483, 491, 504, 514, 566, 574, 618, 764, 764, 841, 842], "ζ = 1/4*": [-203, -171, -136, -131, -43, -20, 18, 26, 41, 51, 52, 67, 69, 89, 98, 114, 135, 140, 158, 160, 203, 207, 218, 222, 240, 267, 268, 273, 276, 285, 296, 308, 309, 324, 326, 344, 395, 428, 439, 449, 458, 470, 476, 477, 498, 512, 514, 551, 587, 614, 764, 764, 841, 842], "ζ = 1/2": [-189, -189, -133, -133, -33, -33, 33, 33, 51, 51, 58, 58, 90, 90, 95, 95, 137, 137, 156, 156, 203, 203, 222, 222, 258, 258, 275, 275, 275, 275, 307, 307, 311, 311, 331, 331, 413, 413, 454, 454, 456, 456, 474, 474, 507, 507, 532, 532, 602, 602, 764, 764, 842, 842]}, "(0, ζ, 0)": {"ζ = 0": [-162, -140, -131, -85, -14, 0, 0, 0, 43, 47, 58, 61, 73, 83, 108, 114, 139, 160, 162, 196, 207, 213, 222, 229, 246, 264, 265, 272, 276, 292, 300, 308, 327, 332, 354, 384, 400, 403, 432, 447, 448, 456, 478, 480, 483, 491, 566, 574, 577, 618, 764, 841, 841, 848], "ζ = 1/4": [14, 29, 36, 40, 50, 73, 75, 77, 87, 94, 103, 103, 119, 158, 159, 160, 167, 196, 204, 208, 219, 234, 242, 243, 244, 250, 303, 303, 321, 333, 343, 349, 358, 391, 392, 394, 395, 430, 431, 434, 447, 458, 473, 516, 532, 544, 559, 563, 572, 597, 848, 868, 874, 876], "ζ = 1/2": [-74, -61, 30, 36, 37, 51, 52, 93, 96, 105, 109, 121, 131, 160, 160, 165, 178, 197, 204, 204, 233, 269, 293, 298, 320, 325, 340, 347, 354, 361, 363, 378, 385, 401, 415, 419, 424, 426, 430, 445, 449, 460, 470, 483, 520, 541, 560, 572, 574, 581, 877, 887, 899, 904]}, "(0, 0, ζ)": {"ζ = 0": [-208, -162, -140, -131, -85, 0, 0, 0, 43, 47, 58, 61, 73, 89, 97, 108, 114, 139, 160, 196, 207, 207, 222, 229, 246, 265, 270, 270, 272, 276, 292, 300, 310, 327, 332, 384, 400, 432, 447, 448, 456, 460, 480, 483, 491, 514, 554, 566, 577, 618, 721, 764, 841, 897], "ζ = 1/4*": [-193, -156, -143, -128, -54, 23, 44, 48, 50, 68, 69, 72, 90, 99, 114, 119, 124, 151, 154, 162, 178, 195, 198, 224, 244, 248, 249, 255, 287, 293, 299, 303, 313, 328, 331, 362, 411, 429, 445, 455, 462, 485, 486, 487, 489, 510, 553, 565, 578, 628, 724, 753, 859, 888], "ζ = 1/2": [-168, -154, -151, -125, -97, 34, 39, 56, 59, 61, 70, 72, 96, 108, 113, 129, 129, 130, 149, 150, 187, 192, 197, 213, 220, 231, 245, 256, 291, 298, 304, 314, 317, 325, 329, 350, 409, 417, 461, 462, 462, 473, 496, 497, 501, 530, 548, 564, 577, 634, 726, 749, 872, 880]}}, "density_of_states": {"bin_width_cm-1": 50, "percent_of_modes": [5, 10, 8, 9, 8, 8, 7, 7, 8, 7, 5, 6, 1, 0, 0, 1, 1, 3, 2], "percent_imaginary": 4.4}, "mean_frequency_cm-1": null, "zero_point_energy_meV_per_atom": null, "vibrational_entropy_J_per_K_mol_atoms": null, "isochoric_heat_capacity_J_per_K_mol_atoms": null}, "ground_state": {"method": "r²SCAN", "program": "our DFT code", "energy_above_hull_meV_per_atom": 36, "magnetic_order": "none"}, "notes_on_the_results": {"notes": ["There are imaginary modes at 9 of the 12 wavevectors that were calculated. The lowest calculated mode is 208i cm⁻¹ at Γ. It has 64% of its kinetic energy on O and 36% on Nb, and moves the atoms mostly along b. O moves furthest. So the crystal would distort at 0 K, unless zero-point motion prevents it. Heat can make such a structure stable, which harmonic phonons can't show.", "The sums over the modes don't count as values, since they need every mode to be real. With every imaginary mode, which is 4.4% of all, taken as a real one of the same size, the sums over the zone give a mean frequency of 324 cm⁻¹, a zero-point energy of 60.2 meV per atom, and at 298 K an entropy of 24.7 and a heat capacity of 19.7 J/(K·mol of atoms). The lowest gap in the spectrum runs from 634 to 721 cm⁻¹.", "The remaining notes are on the crystal's structure and ground state.", "The crystal lies 36 meV per atom above another structure of this formula, a measured one (COD 1534920) in space group P2_1/c."]}, "run_times": {"this_property": ["Our DFT code, r²SCAN single point (18 atoms, 128 k-points): 28 s on 4 vCPUs (AMD EPYC).", "Our DFT code, r²SCAN single point, 113 runs: from 12 s (18 atoms, 128 k-points) to 72 s (72 atoms, 32 k-points) on 16 vCPUs (AMD EPYC), summing to 65 min.", "Our DFT code, r²SCAN DFPT permittivity and Born charges with their ground state (18 atoms, 60 k-points, further k-points of its own for the field's response): 26 s on 16 vCPUs (AMD EPYC).", "phonopy, phonon spectrum and thermal properties from given force constants (18 atoms): 4 s on 4 vCPUs (AMD EPYC).", "phonopy, phonon density of states from given force constants (18 atoms): 3 s on 4 vCPUs (AMD EPYC).", "phonopy, phonon dispersion from given force constants (18 atoms): 2 s on 4 vCPUs (AMD EPYC).", "Together these used 17 vCPU-hours."]}}